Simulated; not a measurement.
{"formula": "Fe6CoPt5", "space_group": "Immm", "property": "magnetocrystalline anisotropy and orbital moments", "method": {"name": "r²SCAN with spin–orbit coupling, in the projected form, by second variation, summed by tetrahedra, without the spins' canting", "program": "dft", "known_error": "On 20 ferromagnetic metals in our tests, given their measured structures and orders, it had the measured easy direction for 16 and the anisotropy constant within a factor of two for 10, but another order can reverse its sign. r²SCAN has no unique form for spins that can tilt. On 60 random magnets with small cells, in the DFT code but with smearing, older PAW data and coarser k-meshes, the spin–orbit part in its multicollinear form, which we trust less, differed from the projected form's by a median of 21%, and had the other sign for 6."}, "notes": ["The anisotropy field is 2K/M, the magnetic hardness is √(K/μ₀M²), and the bound on the energy product is for a coercivity as large as that field.", "With so heavy an element, second variation can be a third off a self-consistent result.", "The anisotropy is for 0 K, and includes the dipolar energy. We haven't tested the orbital moments against measurements.", "An element's sites are numbered as they come in the structure.", "The remaining notes are on the crystal's structure and ground state.", "r²SCAN puts the magnetic metals Cr, Fe and Co too low in energy beside many of their compounds, so one that has been made can seem unstable, most of all where that element is among its competing phases.", "r²SCAN can give a metal moments that are too large, or that the real one lacks, and can choose the wrong order."], "values": {"anisotropy_constant_MJ_per_m3": 5.42, "anisotropy_energy_meV_per_magnetic_atom": 0.79, "easy_axis": "b", "hard_axis": "c", "direction_is_clear_of_the_k_point_error": true, "anisotropy_field_T": 8.4, "magnetic_hardness_parameter": 1.62, "bound_on_the_energy_product_kJ_per_m3": 519, "spin_magnetisation_T": 1.61, "orbital_moments_μB": {"spins along b": {"Fe1": 0.066, "Fe2": 0.069, "Co": 0.056, "Pt1": 0.074, "Pt2": 0.092, "Pt3": 0.082}, "spins along a": {"Fe1": 0.065, "Fe2": 0.073, "Co": 0.055, "Pt1": 0.08, "Pt2": 0.094, "Pt3": 0.08}}}, "structure": {"cell": {"a": 3.897, "b": 7.197, "c": 11.609}, "sites": [["Fe", "4g", 0, 0.2389, 0], ["Fe", "8l", 0, 0.2579, 0.3398], ["Co", "2b", 0, 0.5, 0.5], ["Pt", "2c", 0.5, 0.5, 0], ["Pt", "4i", 0, 0, 0.1685], ["Pt", "4j", 0.5, 0, 0.3348]], "relaxed_in": "r²SCAN", "starting_structure": "a calculated one from the Alexandria database"}, "ground_state": {"method": "r²SCAN", "program": "dft", "energy_above_hull_meV_per_atom": 41, "magnetic_order": "ferromagnetic"}, "notes_on_the_results": {"notes": ["Spin–orbit coupling is added to the collinear state by second variation. In r²SCAN the spin moments within atomic spheres are Fe1 3.22, Fe2 3.27, Co 1.92, Pt1 0.39, Pt2 0.41, Pt3 0.40 μB. The magnetic atoms are taken to be those of Fe1, Fe2 and Co.", "The easiest direction is b. Spins along a cost 0.79 meV per magnetic atom more, and along c, the hardest, 0.99. The barrier between the first two is K = 5.42 MJ/m³, to within about 0.22 from the k-points and how they are summed.", "In meV per magnetic atom, the energy along a less that along b is made of +0.86 from spin–orbit coupling in second variation with smearing, −0.04 from removing the smearing and −0.03 from the dipolar fields between the atoms (without a sample's shape). Half the change in each element's spin–orbit energy is Fe −0.29, Co +0.07, Pt +1.02. That splits what two elements cause together equally between them, and would add up to the first part if second order were exact.", "Orbital moments are means over a site's atoms, projected on orthogonalised (Löwdin) atomic orbitals, in second variation, and positive where parallel to the atom's spin.", "The dipolar part is summed over the spin density of the run without spin–orbit coupling. It leaves out each atom's field on itself, taking an atom to be all the points that lie nearest to it.", "In its projected form, r²SCAN sees the spin density only along the direction that is being tested, so a tilt of the spins away from that direction has no exchange field. Symmetry lets the spins cant when they lie along some of these directions. The projected form leaves out the energy of that canting, which can exceed the whole anisotropy, and reverse its sign.", "The finest k-mesh has 2,880 points. The directions' energies are summed on it by tetrahedra, which have no smearing but converge more slowly with the k-mesh. The density, the spin and orbital moments and the elements' shares have a Gaussian smearing of 0.1 eV. The PAW data and the cutoff, of 627 eV, are the defaults of the DFT code."]}, "run_times": {"this_property": ["r²SCAN single point (12 atoms, 360 k-points, spin-polarised): 2.1 min on 8 vCPUs (Intel Xeon).", "NumPy and SciPy, dipolar sum over the spin density: 14 s on 8 vCPUs (Intel Xeon).", "r²SCAN single point with force-theorem magnetic anisotropy, continued from the converged state (12 atoms, 360 k-points, 2,880-point k-mesh for the non-self-consistent bands, spin-polarised): 8.9 min on 8 vCPUs (Intel Xeon).", "Together these used 90 vCPU-minutes."]}}